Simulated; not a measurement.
{"material": "amorphous Sm₂O₃ on GaN", "family": "amorphous insulators on GaN and silicon carbide", "design": {"channel": "GaN", "host": "Sm", "guest": null, "share": 0.1, "nitrogen": 0}, "what": "one periodic stack of amorphous Sm₂O₃ and GaN(0001), with two interfaces", "formula": "Ga120Sm40H18N120O69", "method": "Quenched from the melt with the learned potential PET-MAD, and partly relaxed in r²SCAN (our DFT code) with the channel's inner planes held. The barriers use this stack's line-up, HSE06 edges for the channel, and dielectric-dependent PBE0 edges for the vibrating glass. The channel is two mirrored halves, whose backs are capped with hydrogen and face each other across a gap.", "check_against_measurements": {"summary": "Barriers for holes were compared with 18 photoemission values from three groups, mostly of simple oxides on GaN. A change of insulator within one group's values was 0.63 eV off, against 1.03 eV for predicting no change, but among the metal oxides alone it was hardly better than predicting no change. Barriers for electrons failed the same check (1.6 eV off, no better than no change), and oxynitrides, the interface's own dipole and the other properties are unchecked.", "properties": {"barrier for holes": {"bar": "missed, with an error in a change of 0.63 eV, where 0.5 was allowed and predicting no change gives 1.03", "least_change_taken_as_resolved": "0.65 eV"}}, "failed": {"barrier for electrons": "an error in a change of 1.63 eV, against a bar of 0.50 and 1.60 for predicting no change"}}, "known_limit": "Against 12 measured cases on GaN and SiC, ten of this method's conduction edges were within about 0.8 eV, as often high as low. MgO's was about 3 eV too low, and that of an oxide of Al and Ti 1.5 eV too high. So a change in the barrier for electrons between insulators was no better than predicting none. Where our DFT code holds a lanthanide's 4f shell in the core, it uses pslibrary's PAW files with an added f projector. That projector was set by agreement with VASP, so a repeat in VASP isn't wholly independent.", "caveats": ["The learned potential treated Sm as Y. DFT has Sm with its 4f shell in the core, so the edges leave out any 4f levels.", "By our own rule, a cell is partly crystallised if its cations' strongest Bragg peak is over half a perfect crystal's. Glassy ones have 0.15 to 0.4 of it, and some lie between.", "The hybrid's gaps of these glasses can miss those of real films by about 2 eV either way. Silica's is 9.9 eV against a measured 8.9 (Afanas'ev and Stesmans, 2000), and MgO's barriers on GaN are 2.3 eV for holes and 0.1 for electrons, against a measured 1.2 and 2.8 (Supardan and colleagues, 2019)."], "quench_ps": 13.8, "partly_crystallised": false, "strongest_bragg_peak_of_the_cations": 0.367, "barriers_ev": {"electrons": 1.04, "holes": 0.818}, "r2scan_gap_at_one_k_point_ev": 2.316, "largest_force_left_ev_angstrom": 0.493, "structure_from_learned_potential": {"lattice_angstrom": [[9.567, 5.524, 0.0], [-9.567, 5.524, 0.0], [0.0, 0.0, 45.562]], "sites_fractional": [["Ga", 0.9851, 0.4887, 0.6165], ["Ga", 0.1603, 0.8261, 0.6165], ["Ga", 0.9911, 0.99, 0.6172], ["Ga", 0.1582, 0.3302, 0.6188], ["Ga", 0.322, 0.6606, 0.615], ["Ga", 0.3269, 0.1633, 0.6165], ["Ga", 0.4938, 0.4953, 0.6069], ["Ga", 0.6556, 0.8228, 0.6162], ["Ga", 0.5002, 0.9923, 0.6168], ["Ga", 0.661, 0.3275, 0.6166], ["Ga", 0.8273, 0.6596, 0.6175], ["Ga", 0.8304, 0.1572, 0.6156], ["N", 0.1542, 0.6577, 0.6016], ["N", 0.3313, 0.9965, 0.6031], ["N", 0.1585, 0.1622, 0.6033], ["N", 0.3253, 0.4934, 0.6017], ["N", 0.4918, 0.8245, 0.601], ["N", 0.4937, 0.3274, 0.6013], ["N", 0.6626, 0.661, 0.6011], ["N", 0.8253, 0.9877, 0.6016], ["N", 0.6634, 0.1615, 0.6022], ["N", 0.8239, 0.4945, 0.6015], ["N", 0.9937, 0.8265, 0.6023], ["N", 0.9951, 0.3272, 0.6017], ["Ga", 0.1642, 0.6656, 0.559], ["Ga", 0.3332, 0.9991, 0.5597], ["Ga", 0.165, 0.1662, 0.5599], ["Ga", 0.3298, 0.499, 0.558], ["Ga", 0.4993, 0.8327, 0.5588], ["Ga", 0.4997, 0.3304, 0.5579], ["Ga", 0.6689, 0.6684, 0.558], ["Ga", 0.833, 0.9988, 0.5591], ["Ga", 0.6665, 0.1659, 0.5593], ["Ga", 0.8326, 0.4997, 0.5591], ["Ga", 0.9995, 0.8328, 0.5594], ["Ga", 0.9996, 0.3328, 0.5592], ["N", 0.0, 0.5, 0.5448], ["N", 0.1667, 0.8333, 0.5448], ["N", 0.0, 0.0, 0.5448], ["N", 0.1667, 0.3333, 0.5448], ["N", 0.3333, 0.6667, 0.5448], ["N", 0.3333, 0.1667, 0.5448], ["N", 0.5, 0.5, 0.5448], ["N", 0.6667, 0.8333, 0.5448], ["N", 0.5, 0.0, 0.5448], ["N", 0.6667, 0.3333, 0.5448], ["N", 0.8333, 0.6667, 0.5448], ["N", 0.8333, 0.1667, 0.5448], ["Ga", 0.0, 0.5, 0.5018], ["Ga", 0.1667, 0.8333, 0.5018], ["Ga", 0.0, 0.0, 0.5018], ["Ga", 0.1667, 0.3333, 0.5018], ["Ga", 0.3333, 0.6667, 0.5018], ["Ga", 0.3333, 0.1667, 0.5018], ["Ga", 0.5, 0.5, 0.5018], ["Ga", 0.6667, 0.8333, 0.5018], ["Ga", 0.5, 0.0, 0.5018], ["Ga", 0.6667, 0.3333, 0.5018], ["Ga", 0.8333, 0.6667, 0.5018], ["Ga", 0.8333, 0.1667, 0.5018], ["N", 0.1667, 0.6667, 0.4878], ["N", 0.3333, 1.0, 0.4878], ["N", 0.1667, 0.1667, 0.4878], ["N", 0.3333, 0.5, 0.4878], ["N", 0.5, 0.8333, 0.4878], ["N", 0.5, 0.3333, 0.4878], ["N", 0.6667, 0.6667, 0.4878], ["N", 0.8333, 1.0, 0.4878], ["N", 0.6667, 0.1667, 0.4878], ["N", 0.8333, 0.5, 0.4878], ["N", 0.0, 0.8333, 0.4878], ["N", 1.0, 0.3333, 0.4878], ["Ga", 0.1667, 0.6667, 0.4448], ["Ga", 0.3333, 1.0, 0.4448], ["Ga", 0.1667, 0.1667, 0.4448], ["Ga", 0.3333, 0.5, 0.4448], ["Ga", 0.5, 0.8333, 0.4448], ["Ga", 0.5, 0.3333, 0.4448], ["Ga", 0.6667, 0.6667, 0.4448], ["Ga", 0.8333, 1.0, 0.4448], ["Ga", 0.6667, 0.1667, 0.4448], ["Ga", 0.8333, 0.5, 0.4448], ["Ga", 0.0, 0.8333, 0.4448], ["Ga", 1.0, 0.3333, 0.4448], ["N", 0.0, 0.5, 0.4308], ["N", 0.1667, 0.8333, 0.4308], ["N", 0.0, 0.0, 0.4308], ["N", 0.1667, 0.3333, 0.4308], ["N", 0.3333, 0.6667, 0.4308], ["N", 0.3333, 0.1667, 0.4308], ["N", 0.5, 0.5, 0.4308], ["N", 0.6667, 0.8333, 0.4308], ["N", 0.5, 0.0, 0.4308], ["N", 0.6667, 0.3333, 0.4308], ["N", 0.8333, 0.6667, 0.4308], ["N", 0.8333, 0.1667, 0.4308], ["Ga", 0.0, 0.5, 0.3878], ["Ga", 0.1667, 0.8333, 0.3878], ["Ga", 0.0, 0.0, 0.3878], ["Ga", 0.1667, 0.3333, 0.3878], ["Ga", 0.3333, 0.6667, 0.3878], ["Ga", 0.3333, 0.1667, 0.3878], ["Ga", 0.5, 0.5, 0.3878], ["Ga", 0.6667, 0.8333, 0.3878], ["Ga", 0.5, 0.0, 0.3878], ["Ga", 0.6667, 0.3333, 0.3878], ["Ga", 0.8333, 0.6667, 0.3878], ["Ga", 0.8333, 0.1667, 0.3878], ["N", 0.1667, 0.6667, 0.3737], ["N", 0.3333, 1.0, 0.3737], ["N", 0.1667, 0.1667, 0.3737], ["N", 0.3333, 0.5, 0.3737], ["N", 0.5, 0.8333, 0.3737], ["N", 0.5, 0.3333, 0.3737], ["N", 0.6667, 0.6667, 0.3737], ["N", 0.8333, 1.0, 0.3737], ["N", 0.6667, 0.1667, 0.3737], ["N", 0.8333, 0.5, 0.3737], ["N", 0.0, 0.8333, 0.3737], ["N", 1.0, 0.3333, 0.3737], ["H", 0.3333, 1.0, 0.3514], ["H", 0.1667, 0.1667, 0.3514], ["H", 0.3333, 0.5, 0.3514], ["H", 0.5, 0.8333, 0.3514], ["H", 0.6667, 0.6667, 0.3514], ["H", 0.6667, 0.1667, 0.3514], ["H", 0.8333, 0.5, 0.3514], ["H", 0.0, 0.8333, 0.3514], ["H", 1.0, 0.3333, 0.3514], ["Ga", 0.0077, 0.5126, 0.9995], ["Ga", 0.1747, 0.849, 0.0012], ["Ga", 0.0026, 0.0021, 0.9999], ["Ga", 0.1754, 0.3465, 0.9989], ["Ga", 0.3327, 0.6767, 0.9992], ["Ga", 0.3361, 0.1701, 0.0086], ["Ga", 0.5044, 0.5034, 0.9998], ["Ga", 0.6693, 0.8318, 0.999], ["Ga", 0.5076, 0.0045, 0.9998], ["Ga", 0.6744, 0.3329, 0.999], ["Ga", 0.8367, 0.6677, 0.9996], ["Ga", 0.8405, 0.1699, 0.9992], ["N", 0.1704, 0.6782, 0.0146], ["N", 0.344, 0.0077, 0.0161], ["N", 0.1693, 0.1727, 0.0142], ["N", 0.3406, 0.511, 0.0138], ["N", 0.5042, 0.8368, 0.0136], ["N", 0.5065, 0.3365, 0.0138], ["N", 0.6704, 0.668, 0.0143], ["N", 0.8351, 0.0009, 0.0137], ["N", 0.6741, 0.1694, 0.0142], ["N", 0.8361, 0.5014, 0.014], ["N", 0.0022, 0.8364, 0.0143], ["N", 0.0053, 0.3411, 0.0132], ["Ga", 0.1672, 0.6676, 0.0571], ["Ga", 0.3348, 0.9989, 0.0586], ["Ga", 0.1647, 0.1674, 0.0577], ["Ga", 0.3344, 0.5019, 0.0565], ["Ga", 0.5007, 0.8333, 0.0564], ["Ga", 0.5033, 0.336, 0.0577], ["Ga", 0.6677, 0.6676, 0.0567], ["Ga", 0.8327, 0.9999, 0.0565], ["Ga", 0.6679, 0.167, 0.0567], ["Ga", 0.8342, 0.5004, 0.0566], ["Ga", 0.9998, 0.8332, 0.0569], ["Ga", 0.0002, 0.3344, 0.0563], ["N", 0.0, 0.5, 0.071], ["N", 0.1667, 0.8333, 0.071], ["N", 0.0, 0.0, 0.071], ["N", 0.1667, 0.3333, 0.071], ["N", 0.3333, 0.6667, 0.071], ["N", 0.3333, 0.1667, 0.071], ["N", 0.5, 0.5, 0.071], ["N", 0.6667, 0.8333, 0.071], ["N", 0.5, 0.0, 0.071], ["N", 0.6667, 0.3333, 0.071], ["N", 0.8333, 0.6667, 0.071], ["N", 0.8333, 0.1667, 0.071], ["Ga", 0.0, 0.5, 0.114], ["Ga", 0.1667, 0.8333, 0.114], ["Ga", 0.0, 0.0, 0.114], ["Ga", 0.1667, 0.3333, 0.114], ["Ga", 0.3333, 0.6667, 0.114], ["Ga", 0.3333, 0.1667, 0.114], ["Ga", 0.5, 0.5, 0.114], ["Ga", 0.6667, 0.8333, 0.114], ["Ga", 0.5, 0.0, 0.114], ["Ga", 0.6667, 0.3333, 0.114], ["Ga", 0.8333, 0.6667, 0.114], ["Ga", 0.8333, 0.1667, 0.114], ["N", 0.1667, 0.6667, 0.1281], ["N", 0.3333, 1.0, 0.1281], ["N", 0.1667, 0.1667, 0.1281], ["N", 0.3333, 0.5, 0.1281], ["N", 0.5, 0.8333, 0.1281], ["N", 0.5, 0.3333, 0.1281], ["N", 0.6667, 0.6667, 0.1281], ["N", 0.8333, 1.0, 0.1281], ["N", 0.6667, 0.1667, 0.1281], ["N", 0.8333, 0.5, 0.1281], ["N", 0.0, 0.8333, 0.1281], ["N", 1.0, 0.3333, 0.1281], ["Ga", 0.1667, 0.6667, 0.171], ["Ga", 0.3333, 1.0, 0.171], ["Ga", 0.1667, 0.1667, 0.171], ["Ga", 0.3333, 0.5, 0.171], ["Ga", 0.5, 0.8333, 0.171], ["Ga", 0.5, 0.3333, 0.171], ["Ga", 0.6667, 0.6667, 0.171], ["Ga", 0.8333, 1.0, 0.171], ["Ga", 0.6667, 0.1667, 0.171], ["Ga", 0.8333, 0.5, 0.171], ["Ga", 0.0, 0.8333, 0.171], ["Ga", 1.0, 0.3333, 0.171], ["N", 0.0, 0.5, 0.1851], ["N", 0.1667, 0.8333, 0.1851], ["N", 0.0, 0.0, 0.1851], ["N", 0.1667, 0.3333, 0.1851], ["N", 0.3333, 0.6667, 0.1851], ["N", 0.3333, 0.1667, 0.1851], ["N", 0.5, 0.5, 0.1851], ["N", 0.6667, 0.8333, 0.1851], ["N", 0.5, 0.0, 0.1851], ["N", 0.6667, 0.3333, 0.1851], ["N", 0.8333, 0.6667, 0.1851], ["N", 0.8333, 0.1667, 0.1851], ["Ga", 0.0, 0.5, 0.228], ["Ga", 0.1667, 0.8333, 0.228], ["Ga", 0.0, 0.0, 0.228], ["Ga", 0.1667, 0.3333, 0.228], ["Ga", 0.3333, 0.6667, 0.228], ["Ga", 0.3333, 0.1667, 0.228], ["Ga", 0.5, 0.5, 0.228], ["Ga", 0.6667, 0.8333, 0.228], ["Ga", 0.5, 0.0, 0.228], ["Ga", 0.6667, 0.3333, 0.228], ["Ga", 0.8333, 0.6667, 0.228], ["Ga", 0.8333, 0.1667, 0.228], ["N", 0.1667, 0.6667, 0.2421], ["N", 0.3333, 1.0, 0.2421], ["N", 0.1667, 0.1667, 0.2421], ["N", 0.3333, 0.5, 0.2421], ["N", 0.5, 0.8333, 0.2421], ["N", 0.5, 0.3333, 0.2421], ["N", 0.6667, 0.6667, 0.2421], ["N", 0.8333, 1.0, 0.2421], ["N", 0.6667, 0.1667, 0.2421], ["N", 0.8333, 0.5, 0.2421], ["N", 0.0, 0.8333, 0.2421], ["N", 1.0, 0.3333, 0.2421], ["H", 0.3333, 1.0, 0.2644], ["H", 0.1667, 0.1667, 0.2644], ["H", 0.3333, 0.5, 0.2644], ["H", 0.5, 0.8333, 0.2644], ["H", 0.6667, 0.6667, 0.2644], ["H", 0.6667, 0.1667, 0.2644], ["H", 0.8333, 0.5, 0.2644], ["H", 0.0, 0.8333, 0.2644], ["H", 1.0, 0.3333, 0.2644], ["O", 0.2127, 0.9159, 0.9629], ["O", 0.4749, 0.413, 0.7191], ["Sm", 0.5995, 0.7246, 0.8687], ["Sm", 0.433, 0.6564, 0.8041], ["Sm", 0.4539, 0.7662, 0.6837], ["Sm", 0.9868, 0.7848, 0.6883], ["O", 0.2121, 0.9048, 0.7741], ["O", 0.1316, 0.2287, 0.7264], ["Sm", 0.8939, 0.3624, 0.9351], ["Sm", 0.439, 0.9087, 0.8682], ["Sm", 0.7793, 0.2605, 0.6821], ["O", 0.6958, 0.4632, 0.7717], ["O", 0.5249, 0.8068, 0.9034], ["O", 0.0444, 0.5939, 0.7807], ["O", 0.6296, 0.7889, 0.6559], ["O", 0.5116, 0.5232, 0.8423], ["O", 0.6009, 0.0972, 0.9009], ["O", 0.0621, 0.6572, 0.7137], ["O", 0.9363, 0.8244, 0.7761], ["Sm", 0.5318, 0.2886, 0.75], ["Sm", 0.1995, 0.2525, 0.8094], ["O", 0.4127, 0.795, 0.7756], ["O", 0.8279, 0.1287, 0.6551], ["Sm", 0.8819, 0.4936, 0.7418], ["Sm", 0.2331, 0.7422, 0.7457], ["Sm", 0.6471, 0.4792, 0.686], ["O", 0.6403, 0.3186, 0.6565], ["O", 0.8525, 0.1712, 0.9583], ["O", 0.8651, 0.0134, 0.9075], ["O", 0.6834, 0.3265, 0.9586], ["O", 0.1953, 0.3656, 0.9597], ["O", 0.3239, 0.2019, 0.775], ["Sm", 0.1589, 0.9897, 0.8712], ["Sm", 0.1648, 0.7556, 0.935], ["Sm", 0.4361, 0.1063, 0.9289], ["O", 0.157, 0.3383, 0.6594], ["O", 0.6857, 0.3381, 0.7155], ["O", 0.8601, 0.2882, 0.7804], ["Sm", 0.7897, 0.9522, 0.6834], ["Sm", 0.87, 0.8345, 0.9308], ["O", 0.3074, 0.9241, 0.9018], ["O", 0.0222, 0.3245, 0.9011], ["O", 0.06, 0.5969, 0.8523], ["O", 0.3563, 0.506, 0.8968], ["O", 0.5456, 0.1132, 0.7739], ["Sm", 0.1127, 0.0183, 0.751], ["Sm", 0.1887, 0.5133, 0.8713], ["O", 0.7128, 0.6576, 0.8994], ["O", 0.5312, 0.0895, 0.8385], ["Sm", 0.6705, 0.9897, 0.9322], ["O", 0.005, 0.0078, 0.9602], ["O", 0.7104, 0.9336, 0.843], ["O", 0.6445, 0.708, 0.7913], ["Sm", 0.6937, 0.1056, 0.8066], ["Sm", 0.892, 0.6249, 0.8723], ["O", 0.3277, 0.173, 0.657], ["Sm", 0.1177, 0.5046, 0.6842], ["O", 0.8022, 0.6267, 0.7177], ["O", 0.2334, 0.898, 0.838], ["O", 0.2951, 0.4557, 0.785], ["Sm", 0.5729, 0.9515, 0.7445], ["Sm", 0.4392, 0.6241, 0.9371], ["Sm", 0.3422, 0.9995, 0.6778], ["O", 0.8221, 0.2341, 0.8439], ["Sm", 0.079, 0.1927, 0.9322], ["O", 0.5255, 0.3058, 0.901], ["O", 0.3174, 0.6965, 0.9588], ["O", 0.2922, 0.6369, 0.6544], ["Sm", 0.3081, 0.4288, 0.7383], ["Sm", 0.921, 0.1372, 0.8666], ["O", 0.7485, 0.0882, 0.7142], ["O", 0.0211, 0.8019, 0.9028], ["O", 0.9561, 0.3652, 0.7172], ["O", 0.6598, 0.8132, 0.9581], ["Sm", 0.8556, 0.9175, 0.8084], ["O", 0.2918, 0.5964, 0.718], ["O", 0.5102, 0.4945, 0.9597], ["O", 0.8149, 0.4443, 0.9018], ["O", 0.8118, 0.6517, 0.6576], ["O", 0.9433, 0.4486, 0.6557], ["O", 0.1143, 0.3561, 0.8392], ["O", 0.2234, 0.1617, 0.903], ["Sm", 0.6679, 0.4843, 0.9325], ["O", 0.5005, 0.9667, 0.6569], ["O", 0.0257, 0.0459, 0.8432], ["O", 0.9161, 0.928, 0.7194], ["O", 0.3955, 0.8952, 0.7145], ["Sm", 0.3865, 0.345, 0.8758], ["O", 0.8655, 0.7356, 0.8342], ["Sm", 0.9216, 0.1836, 0.7468], ["Sm", 0.6693, 0.2706, 0.869], ["Sm", 0.6801, 0.5488, 0.8124], ["O", 0.5193, 0.0187, 0.9599], ["O", 0.187, 0.9992, 0.7076], ["Sm", 0.7489, 0.7508, 0.7455], ["O", 0.9828, 0.9766, 0.6585], ["O", 0.0216, 0.5468, 0.9591], ["O", 0.7719, 0.4478, 0.8382], ["O", 0.1613, 0.8296, 0.6569], ["O", 0.3201, 0.1912, 0.8403], ["O", 0.0246, 0.1136, 0.783], ["O", 0.8329, 0.6621, 0.9594], ["Sm", 0.3679, 0.0635, 0.8054], ["Sm", 0.0606, 0.7654, 0.8065], ["O", 0.7464, 0.9896, 0.775], ["Sm", 0.1512, 0.1599, 0.6812], ["Sm", 0.9599, 0.4249, 0.8174], ["O", 0.3868, 0.7018, 0.8492], ["O", 0.6125, 0.7978, 0.7184]]}, "structure_after_r2scan": {"lattice_angstrom": [[9.567, 5.524, 0.0], [-9.567, 5.524, 0.0], [0.0, 0.0, 45.562]], "sites_fractional": [["Ga", 0.9867, 0.4899, 0.6147], ["Ga", 0.1678, 0.8304, 0.6157], ["Ga", 0.9934, 0.9888, 0.6152], ["Ga", 0.1634, 0.3338, 0.6165], ["Ga", 0.3235, 0.6616, 0.6132], ["Ga", 0.3301, 0.1692, 0.6149], ["Ga", 0.4973, 0.4982, 0.606], ["Ga", 0.6557, 0.8202, 0.6144], ["Ga", 0.5087, 0.9973, 0.6158], ["Ga", 0.663, 0.328, 0.6141], ["Ga", 0.8313, 0.6614, 0.6147], ["Ga", 0.8402, 0.159, 0.6146], ["N", 0.1557, 0.6599, 0.6006], ["N", 0.3389, 0.0025, 0.6028], ["N", 0.1593, 0.1627, 0.602], ["N", 0.3296, 0.4965, 0.6003], ["N", 0.4935, 0.8268, 0.6003], ["N", 0.4962, 0.3305, 0.5997], ["N", 0.6658, 0.6621, 0.5994], ["N", 0.8262, 0.986, 0.6008], ["N", 0.6724, 0.1641, 0.6014], ["N", 0.8251, 0.4947, 0.5999], ["N", 0.0001, 0.8278, 0.601], ["N", 0.9996, 0.33, 0.6004], ["Ga", 0.1641, 0.666, 0.5586], ["Ga", 0.3344, 0.0, 0.5596], ["Ga", 0.1651, 0.1663, 0.5593], ["Ga", 0.3304, 0.4993, 0.5575], ["Ga", 0.4995, 0.8332, 0.5583], ["Ga", 0.4998, 0.3311, 0.5572], ["Ga", 0.6691, 0.6684, 0.5572], ["Ga", 0.8328, 0.9985, 0.5586], ["Ga", 0.6678, 0.166, 0.559], ["Ga", 0.8329, 0.4998, 0.5582], ["Ga", 0.0005, 0.8329, 0.5589], ["Ga", 0.9999, 0.3331, 0.5586], ["N", 0.0, 0.5, 0.5448], ["N", 0.1667, 0.8333, 0.5448], ["N", 0.0, 0.0, 0.5448], ["N", 0.1667, 0.3333, 0.5448], ["N", 0.3333, 0.6667, 0.5448], ["N", 0.3333, 0.1667, 0.5448], ["N", 0.5, 0.5, 0.5448], ["N", 0.6667, 0.8333, 0.5448], ["N", 0.5, 0.0, 0.5448], ["N", 0.6667, 0.3333, 0.5448], ["N", 0.8333, 0.6667, 0.5448], ["N", 0.8333, 0.1667, 0.5448], ["Ga", 0.0, 0.5, 0.5018], ["Ga", 0.1667, 0.8333, 0.5018], ["Ga", 0.0, 0.0, 0.5018], ["Ga", 0.1667, 0.3333, 0.5018], ["Ga", 0.3333, 0.6667, 0.5018], ["Ga", 0.3333, 0.1667, 0.5018], ["Ga", 0.5, 0.5, 0.5018], ["Ga", 0.6667, 0.8333, 0.5018], ["Ga", 0.5, 0.0, 0.5018], ["Ga", 0.6667, 0.3333, 0.5018], ["Ga", 0.8333, 0.6667, 0.5018], ["Ga", 0.8333, 0.1667, 0.5018], ["N", 0.1667, 0.6667, 0.4878], ["N", 0.3333, 1.0, 0.4878], ["N", 0.1667, 0.1667, 0.4878], ["N", 0.3333, 0.5, 0.4878], ["N", 0.5, 0.8333, 0.4878], ["N", 0.5, 0.3333, 0.4878], ["N", 0.6667, 0.6667, 0.4878], ["N", 0.8333, 1.0, 0.4878], ["N", 0.6667, 0.1667, 0.4878], ["N", 0.8333, 0.5, 0.4878], ["N", 0.0, 0.8333, 0.4878], ["N", 1.0, 0.3333, 0.4878], ["Ga", 0.1667, 0.6667, 0.4448], ["Ga", 0.3333, 1.0, 0.4448], ["Ga", 0.1667, 0.1667, 0.4448], ["Ga", 0.3333, 0.5, 0.4448], ["Ga", 0.5, 0.8333, 0.4448], ["Ga", 0.5, 0.3333, 0.4448], ["Ga", 0.6667, 0.6667, 0.4448], ["Ga", 0.8333, 1.0, 0.4448], ["Ga", 0.6667, 0.1667, 0.4448], ["Ga", 0.8333, 0.5, 0.4448], ["Ga", 0.0, 0.8333, 0.4448], ["Ga", 1.0, 0.3333, 0.4448], ["N", 0.0, 0.5, 0.4308], ["N", 0.1667, 0.8333, 0.4308], ["N", 0.0, 0.0, 0.4308], ["N", 0.1667, 0.3333, 0.4308], ["N", 0.3333, 0.6667, 0.4308], ["N", 0.3333, 0.1667, 0.4308], ["N", 0.5, 0.5, 0.4308], ["N", 0.6667, 0.8333, 0.4308], ["N", 0.5, 0.0, 0.4308], ["N", 0.6667, 0.3333, 0.4308], ["N", 0.8333, 0.6667, 0.4308], ["N", 0.8333, 0.1667, 0.4308], ["Ga", 0.0, 0.5, 0.3878], ["Ga", 0.1667, 0.8333, 0.3878], ["Ga", 0.0, 0.0, 0.3878], ["Ga", 0.1667, 0.3333, 0.3878], ["Ga", 0.3333, 0.6667, 0.3878], ["Ga", 0.3333, 0.1667, 0.3878], ["Ga", 0.5, 0.5, 0.3878], ["Ga", 0.6667, 0.8333, 0.3878], ["Ga", 0.5, 0.0, 0.3878], ["Ga", 0.6667, 0.3333, 0.3878], ["Ga", 0.8333, 0.6667, 0.3878], ["Ga", 0.8333, 0.1667, 0.3878], ["N", 0.1667, 0.6667, 0.3737], ["N", 0.3333, 1.0, 0.3737], ["N", 0.1667, 0.1667, 0.3737], ["N", 0.3333, 0.5, 0.3737], ["N", 0.5, 0.8333, 0.3737], ["N", 0.5, 0.3333, 0.3737], ["N", 0.6667, 0.6667, 0.3737], ["N", 0.8333, 1.0, 0.3737], ["N", 0.6667, 0.1667, 0.3737], ["N", 0.8333, 0.5, 0.3737], ["N", 0.0, 0.8333, 0.3737], ["N", 1.0, 0.3333, 0.3737], ["H", 0.3333, 1.0, 0.3514], ["H", 0.1667, 0.1667, 0.3514], ["H", 0.3333, 0.5, 0.3514], ["H", 0.5, 0.8333, 0.3514], ["H", 0.6667, 0.6667, 0.3514], ["H", 0.6667, 0.1667, 0.3514], ["H", 0.8333, 0.5, 0.3514], ["H", 0.0, 0.8333, 0.3514], ["H", 1.0, 0.3333, 0.3514], ["Ga", 0.0079, 0.5126, 0.0022], ["Ga", 0.1758, 0.8517, 0.0022], ["Ga", 0.0019, 0.0019, 0.0004], ["Ga", 0.1749, 0.3493, 0.9994], ["Ga", 0.3316, 0.6799, 0.9998], ["Ga", 0.3353, 0.1698, 0.0089], ["Ga", 0.504, 0.5015, 0.0011], ["Ga", 0.6677, 0.8291, 0.0002], ["Ga", 0.507, 0.0053, 0.0015], ["Ga", 0.674, 0.3315, 0.0008], ["Ga", 0.8399, 0.6688, 0.0005], ["Ga", 0.8392, 0.1664, 0.0012], ["N", 0.1706, 0.6807, 0.0157], ["N", 0.3439, 0.0086, 0.0172], ["N", 0.1695, 0.1751, 0.014], ["N", 0.341, 0.5132, 0.014], ["N", 0.5045, 0.8368, 0.0144], ["N", 0.5061, 0.3351, 0.0148], ["N", 0.6715, 0.6661, 0.0148], ["N", 0.8341, 0.9978, 0.0147], ["N", 0.6745, 0.1686, 0.0156], ["N", 0.8355, 0.5014, 0.0152], ["N", 0.0034, 0.8382, 0.0152], ["N", 0.0047, 0.3402, 0.0142], ["Ga", 0.1675, 0.6682, 0.0577], ["Ga", 0.3347, 0.9991, 0.0591], ["Ga", 0.1645, 0.1677, 0.0576], ["Ga", 0.3343, 0.5023, 0.0566], ["Ga", 0.5007, 0.8332, 0.0568], ["Ga", 0.5031, 0.3356, 0.058], ["Ga", 0.6679, 0.6673, 0.057], ["Ga", 0.8326, 0.9992, 0.057], ["Ga", 0.6678, 0.1668, 0.0574], ["Ga", 0.8336, 0.5005, 0.0573], ["Ga", 0.9997, 0.8333, 0.0573], ["Ga", 0.0001, 0.3341, 0.0568], ["N", 0.0, 0.5, 0.071], ["N", 0.1667, 0.8333, 0.071], ["N", 0.0, 0.0, 0.071], ["N", 0.1667, 0.3333, 0.071], ["N", 0.3333, 0.6667, 0.071], ["N", 0.3333, 0.1667, 0.071], ["N", 0.5, 0.5, 0.071], ["N", 0.6667, 0.8333, 0.071], ["N", 0.5, 0.0, 0.071], ["N", 0.6667, 0.3333, 0.071], ["N", 0.8333, 0.6667, 0.071], ["N", 0.8333, 0.1667, 0.071], ["Ga", 0.0, 0.5, 0.114], ["Ga", 0.1667, 0.8333, 0.114], ["Ga", 0.0, 0.0, 0.114], ["Ga", 0.1667, 0.3333, 0.114], ["Ga", 0.3333, 0.6667, 0.114], ["Ga", 0.3333, 0.1667, 0.114], ["Ga", 0.5, 0.5, 0.114], ["Ga", 0.6667, 0.8333, 0.114], ["Ga", 0.5, 0.0, 0.114], ["Ga", 0.6667, 0.3333, 0.114], ["Ga", 0.8333, 0.6667, 0.114], ["Ga", 0.8333, 0.1667, 0.114], ["N", 0.1667, 0.6667, 0.1281], ["N", 0.3333, 1.0, 0.1281], ["N", 0.1667, 0.1667, 0.1281], ["N", 0.3333, 0.5, 0.1281], ["N", 0.5, 0.8333, 0.1281], ["N", 0.5, 0.3333, 0.1281], ["N", 0.6667, 0.6667, 0.1281], ["N", 0.8333, 1.0, 0.1281], ["N", 0.6667, 0.1667, 0.1281], ["N", 0.8333, 0.5, 0.1281], ["N", 0.0, 0.8333, 0.1281], ["N", 1.0, 0.3333, 0.1281], ["Ga", 0.1667, 0.6667, 0.171], ["Ga", 0.3333, 1.0, 0.171], ["Ga", 0.1667, 0.1667, 0.171], ["Ga", 0.3333, 0.5, 0.171], ["Ga", 0.5, 0.8333, 0.171], ["Ga", 0.5, 0.3333, 0.171], ["Ga", 0.6667, 0.6667, 0.171], ["Ga", 0.8333, 1.0, 0.171], ["Ga", 0.6667, 0.1667, 0.171], ["Ga", 0.8333, 0.5, 0.171], ["Ga", 0.0, 0.8333, 0.171], ["Ga", 1.0, 0.3333, 0.171], ["N", 0.0, 0.5, 0.1851], ["N", 0.1667, 0.8333, 0.1851], ["N", 0.0, 0.0, 0.1851], ["N", 0.1667, 0.3333, 0.1851], ["N", 0.3333, 0.6667, 0.1851], ["N", 0.3333, 0.1667, 0.1851], ["N", 0.5, 0.5, 0.1851], ["N", 0.6667, 0.8333, 0.1851], ["N", 0.5, 0.0, 0.1851], ["N", 0.6667, 0.3333, 0.1851], ["N", 0.8333, 0.6667, 0.1851], ["N", 0.8333, 0.1667, 0.1851], ["Ga", 0.0, 0.5, 0.228], ["Ga", 0.1667, 0.8333, 0.228], ["Ga", 0.0, 0.0, 0.228], ["Ga", 0.1667, 0.3333, 0.228], ["Ga", 0.3333, 0.6667, 0.228], ["Ga", 0.3333, 0.1667, 0.228], ["Ga", 0.5, 0.5, 0.228], ["Ga", 0.6667, 0.8333, 0.228], ["Ga", 0.5, 0.0, 0.228], ["Ga", 0.6667, 0.3333, 0.228], ["Ga", 0.8333, 0.6667, 0.228], ["Ga", 0.8333, 0.1667, 0.228], ["N", 0.1667, 0.6667, 0.2421], ["N", 0.3333, 1.0, 0.2421], ["N", 0.1667, 0.1667, 0.2421], ["N", 0.3333, 0.5, 0.2421], ["N", 0.5, 0.8333, 0.2421], ["N", 0.5, 0.3333, 0.2421], ["N", 0.6667, 0.6667, 0.2421], ["N", 0.8333, 1.0, 0.2421], ["N", 0.6667, 0.1667, 0.2421], ["N", 0.8333, 0.5, 0.2421], ["N", 0.0, 0.8333, 0.2421], ["N", 1.0, 0.3333, 0.2421], ["H", 0.3333, 1.0, 0.2644], ["H", 0.1667, 0.1667, 0.2644], ["H", 0.3333, 0.5, 0.2644], ["H", 0.5, 0.8333, 0.2644], ["H", 0.6667, 0.6667, 0.2644], ["H", 0.6667, 0.1667, 0.2644], ["H", 0.8333, 0.5, 0.2644], ["H", 0.0, 0.8333, 0.2644], ["H", 1.0, 0.3333, 0.2644], ["O", 0.2105, 0.9255, 0.9645], ["O", 0.4717, 0.4273, 0.7171], ["Sm", 0.5987, 0.7296, 0.8677], ["Sm", 0.4085, 0.6513, 0.8058], ["Sm", 0.4498, 0.7704, 0.6821], ["Sm", 0.9923, 0.7853, 0.6853], ["O", 0.2054, 0.9122, 0.7744], ["O", 0.1307, 0.2362, 0.7248], ["Sm", 0.8955, 0.3563, 0.9395], ["Sm", 0.4319, 0.9086, 0.869], ["Sm", 0.7635, 0.2421, 0.6777], ["O", 0.6849, 0.4776, 0.766], ["O", 0.5187, 0.7979, 0.9045], ["O", 0.0455, 0.6012, 0.7766], ["O", 0.6193, 0.7699, 0.6531], ["O", 0.4842, 0.523, 0.8386], ["O", 0.5835, 0.0852, 0.9026], ["O", 0.059, 0.6506, 0.7105], ["O", 0.9255, 0.8173, 0.7745], ["Sm", 0.5198, 0.2844, 0.7463], ["Sm", 0.1971, 0.2474, 0.8117], ["O", 0.3987, 0.8057, 0.7781], ["O", 0.8629, 0.1355, 0.6536], ["Sm", 0.8747, 0.4856, 0.739], ["Sm", 0.2266, 0.7531, 0.7439], ["Sm", 0.6332, 0.4764, 0.6809], ["O", 0.6197, 0.3007, 0.6528], ["O", 0.8512, 0.1572, 0.961], ["O", 0.8598, 0.014, 0.9075], ["O", 0.6842, 0.32, 0.9609], ["O", 0.1907, 0.3796, 0.9602], ["O", 0.3242, 0.2204, 0.7748], ["Sm", 0.1565, 0.9886, 0.8721], ["Sm", 0.1391, 0.7509, 0.9369], ["Sm", 0.4167, 0.1037, 0.9308], ["O", 0.1688, 0.3518, 0.6562], ["O", 0.6681, 0.3267, 0.7106], ["O", 0.8598, 0.3051, 0.7754], ["Sm", 0.785, 0.9373, 0.681], ["Sm", 0.8576, 0.833, 0.9311], ["O", 0.2914, 0.914, 0.9031], ["O", 0.0098, 0.3164, 0.9024], ["O", 0.043, 0.589, 0.8443], ["O", 0.3371, 0.4929, 0.8984], ["O", 0.545, 0.1199, 0.7723], ["Sm", 0.107, 0.0199, 0.7498], ["Sm", 0.17, 0.5149, 0.8755], ["O", 0.6984, 0.6465, 0.8991], ["O", 0.5369, 0.0953, 0.839], ["Sm", 0.6579, 0.9839, 0.9344], ["O", 0.0045, 0.0062, 0.9609], ["O", 0.7074, 0.9457, 0.8434], ["O", 0.6207, 0.707, 0.7888], ["Sm", 0.7004, 0.1259, 0.8056], ["Sm", 0.8801, 0.6205, 0.8707], ["O", 0.3298, 0.1958, 0.6546], ["Sm", 0.1128, 0.5003, 0.6821], ["O", 0.7999, 0.6171, 0.7121], ["O", 0.2346, 0.8934, 0.8389], ["O", 0.2304, 0.4523, 0.7869], ["Sm", 0.5673, 0.9403, 0.7449], ["Sm", 0.4239, 0.6107, 0.9391], ["Sm", 0.3682, 0.0324, 0.6758], ["O", 0.8474, 0.2638, 0.8403], ["Sm", 0.0844, 0.1949, 0.9326], ["O", 0.5331, 0.3069, 0.9027], ["O", 0.3146, 0.7058, 0.9602], ["O", 0.2886, 0.6411, 0.6518], ["Sm", 0.3025, 0.4346, 0.7401], ["Sm", 0.9196, 0.1398, 0.8658], ["O", 0.7384, 0.0739, 0.7112], ["O", 0.0089, 0.8015, 0.9024], ["O", 0.9413, 0.3536, 0.7131], ["O", 0.6534, 0.8004, 0.9598], ["Sm", 0.8462, 0.9178, 0.8069], ["O", 0.29, 0.6036, 0.7178], ["O", 0.5012, 0.4786, 0.9615], ["O", 0.8339, 0.4532, 0.9039], ["O", 0.8133, 0.6529, 0.654], ["O", 0.9327, 0.4457, 0.6529], ["O", 0.1313, 0.3546, 0.8452], ["O", 0.2375, 0.1614, 0.9058], ["Sm", 0.6706, 0.4824, 0.9343], ["O", 0.5337, 0.989, 0.6559], ["O", 0.0267, 0.0458, 0.8415], ["O", 0.9164, 0.9204, 0.7172], ["O", 0.3979, 0.9074, 0.7126], ["Sm", 0.3984, 0.3541, 0.8756], ["O", 0.8439, 0.7313, 0.8329], ["Sm", 0.9148, 0.1806, 0.7439], ["Sm", 0.6829, 0.2692, 0.8717], ["Sm", 0.6595, 0.5414, 0.8104], ["O", 0.5113, 0.0202, 0.9623], ["O", 0.2014, 0.0151, 0.7065], ["Sm", 0.7347, 0.722, 0.7437], ["O", 0.9854, 0.9662, 0.6555], ["O", 0.0247, 0.5452, 0.9626], ["O", 0.7175, 0.4396, 0.8432], ["O", 0.1855, 0.8465, 0.6555], ["O", 0.3206, 0.1853, 0.8417], ["O", 0.0202, 0.1192, 0.7827], ["O", 0.8523, 0.6669, 0.9605], ["Sm", 0.3692, 0.0649, 0.8057], ["Sm", 0.0518, 0.7587, 0.8069], ["O", 0.7479, 0.0002, 0.7743], ["Sm", 0.1413, 0.163, 0.6788], ["Sm", 0.0199, 0.4304, 0.8087], ["O", 0.3727, 0.6964, 0.8515], ["O", 0.6065, 0.7856, 0.717]]}, "definitions": "The barrier for holes is the channel's valence edge less the insulator's, and that for electrons is the insulator's conduction edge less the channel's. By our own rule, the glass's valence edge passes over one filled level for every 20 anions, which in oxides usually puts it 0.2 to 0.7 eV under the highest, and with nitrogen can put it further. Its conduction edge passes over up to as many empty levels that are spread over fewer than ten atoms.", "run_times": ["r²SCAN and HSE06 on the channel's crystal in our DFT code (4 atoms): 11 s on 16 vCPUs (Intel Xeon).", "melt, quench and vibrations of the glass with PET-MAD, 6 runs (95 atoms): 1,280 to 1,773 s each on 4 vCPUs (AMD EPYC).", "r²SCAN relaxation of the glass in our DFT code, 6 runs (95 atoms): 160 to 521 s each on 16 vCPUs (AMD EPYC, Intel Xeon).", "levels of the glass in our DFT code, once with HSE06 and twice with dielectric-dependent PBE0, 6 runs (95 atoms): 225 to 435 s each on 16 vCPUs (AMD EPYC, Intel Xeon).", "melt and quench of the insulator on the channel with PET-MAD, 10 runs (277 atoms): 1,149 to 1,842 s each on 16 vCPUs (AMD EPYC).", "r²SCAN relaxation of the stack in our DFT code, 10 runs (367 atoms): 485 to 1,009 s each on 16 vCPUs (AMD EPYC, Intel Xeon)."]}